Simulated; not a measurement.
{"formula": "BeGeAsP", "space_group": "Cc", "property": "surface energy and band edges", "of": {"face": "(0 1 0)", "termination": "GeAs, with BeP at 0.15 Å beneath it as cut"}, "method": {"name": "r²SCAN on a slab, with HSE06 for the band edges that are marked so", "program": "dft", "known_error": "In our tests on ten faces, ionisation energies were on average 0.4 eV off in HSE06 and 0.8 in r²SCAN, and up to 1.1 and 1.7 too low (MgO), and seven faces' affinities 0.3 and 0.4 eV off on average, and up to 0.9 and 1.2; the surface energy is untested."}, "notes": ["The band edges are the crystal's own, and leave out the face's states in the gap.", "The cut breaks 5.0 Be–As (2.26 Å) and 5.0 Ge–P (2.34 Å) bonds per nm², for the two new faces together.", "The slab is bare and stoichiometric. A learned potential (PET-OMat) chose its cut and starting positions, from which r²SCAN relaxed it, with its middle held. A reconstruction may have been missed."], "values": {"surface_energy_J_per_m2": 1.0, "ionisation_energy_eV": 5.29, "electron_affinity_eV": 4.32, "ionisation_energy_hse06_eV": 5.49, "electron_affinity_hse06_eV": 4.11, "gap_at_face_eV": 0.55, "empty_surface_states_below_conduction_bottom_eV": 0.42, "tensile_surface_stress_averaged_over_directions_N_per_m": 0.6, "outer_atoms_move_out_from_slab_middle_A": {"Ge": -0.4, "As": 0.11}}, "structure": {"cell": {"a": 7.485, "b": 7.485, "c": 6.491, "beta": 125.17}, "sites": [["Be", "4a", 0, 0.1336, 0], ["Ge", "4a", 0.0134, 0.3802, 0.5], ["As", "4a", 0.1179, 0.1106, 0.7502], ["P", "4a", 0.1448, 0.3625, 0.2499]], "relaxed_in": "r²SCAN", "starting_structure": "a calculated one from the Open Quantum Materials Database", "slab": {"atoms": 40, "thickness_A": 18.7, "surface_cell": {"a": 6.49, "b": 6.5, "gamma": 109.6}}}, "ground_state": {"method": "r²SCAN", "program": "dft", "energy_above_hull_meV_per_atom": 3, "magnetic_order": "none"}, "notes_on_the_results": {"notes": ["Another cut of this face gives 1.03 J/m².", "The remaining notes are on the crystal's structure and ground state.", "At its size, the gap in r²SCAN is typically 20 to 40% too narrow, by our tests, and can be under half the real one."]}, "run_times": {"this_property": ["The learned potential PET-OMat, first guess at the structure, which DFT may not use (8 atoms): 9 s on 4 vCPUs (Intel Xeon).", "The learned potential PET-OMat, screening and relaxations of candidate slabs, 3 runs (at most 128 atoms): from 49 s (1 face) to 2.8 min (14 faces) on 16 vCPUs, summing to 4.7 min.", "r²SCAN relaxation in a fixed cell, 2 runs (24 atoms, 16 k-points, cell with vacuum, 4 steps): 95 s to 1.7 min each on 4 vCPUs.", "r²SCAN single point, 4 runs: from 19 s (8 atoms, 225 k-points) to 97 s (24 atoms, 25 k-points, cell with vacuum) on 4 vCPUs, summing to 3.8 min.", "r²SCAN relaxation in a fixed cell, 9 runs (cell with vacuum): from 22 s (24 atoms, 20 k-points, 7 steps) to 1.9 min (80 atoms, 12 k-points, 8 steps) on 16 vCPUs (AMD EPYC), summing to 8.4 min.", "r²SCAN single point, 22 runs: from 12 s (24 atoms, 16 k-points, cell with vacuum) to 4.2 min (80 atoms, 54 k-points, cell with vacuum) on 16 vCPUs, summing to 20 min.", "r²SCAN single point, 4 runs: from 15 s (8 atoms, 252 k-points) to 20 s (8 atoms, 240 k-points) on 4 vCPUs (AMD EPYC), summing to 74 s.", "r²SCAN single point with band energies, 4 runs (cell with vacuum): from 52 s (40 atoms, 25 k-points, bands at 20 k-points) to 2.3 min (80 atoms, 15 k-points, bands at 17 k-points) on 16 vCPUs (AMD EPYC), summing to 5.7 min.", "r²SCAN single point with band energies, 2 runs (8 atoms, bands at 1 k-point): 9 s (5×5×5 k-mesh) and 11 s (128 k-points) on 4 vCPUs (AMD EPYC).", "HSE06 single point with band energies (8 atoms, 5×5×5 k-mesh, bands at 4 k-points): 21 s on 16 vCPUs (AMD EPYC).", "HSE06 single point, 5 runs (cell with vacuum): from 33 s (24 atoms, 9 k-points) to 2.9 min (24 atoms, 16 k-points) on 16 vCPUs, summing to 8.8 min.", "Together these used 13 vCPU-hours.", "These runs were for 6 cuts of its faces together."]}}